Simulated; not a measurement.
{"formula": "Cu5O2(SeO3)2Cl2", "space_group": "P2_1/c", "property": "Bader charges", "method": {"name": "r²SCAN+U (U = 3 eV on Cu), with Bader's analysis of the density", "program": "our DFT code", "known_error": "In our tests on over 100 crystals, our DFT code's and VASP's mean charges of an element differed by 0.01 e in the median, and by about 0.3 e at most, in perchlorates, where our DFT code's match a calculation with all the electrons."}, "notes": ["Sites are numbered by element in the order of the structure's list, and are given only where an element's atoms differ by 0.05 e or more.", "A Bader charge is not an oxidation state: in a salt it's usually smaller, and in an alloy it also counts how the atoms share the space.", "Our own script averages the atoms' charges, and gives any maximum of the density on a bond between two like atoms of a non-metal or metalloid to those atoms.", "The remaining notes are on the crystal's structure and ground state.", "In our tests on ten oxides and oxychlorides of divalent Cu, the gap in r²SCAN with a U missed measured ones by 0.4 eV on average, and was from 1.0 too narrow to 0.4 too wide.", "r²SCAN+U can choose the wrong magnetic order, or give one to a crystal that really has none."], "structure": {"cell": {"a": 5.446, "b": 8.126, "c": 11.108, "beta": 99.33}, "sites": [["Cu", "2a", 0, 0, 0], ["Cu", "4e", 0.4779, 0.0776, 0.8807], ["Cu", "4e", 0.4803, 0.2146, 0.6171], ["Se", "4e", 0.1356, 0.0892, 0.2857], ["Cl", "4e", 0.2807, 0.6543, 0.025], ["O", "4e", 0.0789, 0.5654, 0.3404], ["O", "4e", 0.2851, 0.2344, 0.7513], ["O", "4e", 0.3273, 0.1003, 0.027], ["O", "4e", 0.3499, 0.5597, 0.7607]], "relaxed_in": "r²SCAN+U (U = 3 eV on Cu)", "starting_structure": "a measured one from the Crystallography Open Database"}, "values": {"mean_charges_e": {"Cu": 1.2, "Se": 2.1, "Cl": -0.63, "O": -1.12}, "charges_of_unlike_sites_e": {"Cu1": 1.22, "Cu2": 1.22, "Cu3": 1.17}, "mean_basin_volumes_Å3": {"Cu": 10.8, "Se": 15.3, "Cl": 27.3, "O": 12.9}}, "ground_state": {"method": "r²SCAN+U", "program": "our DFT code", "energy_above_hull_meV_per_atom": 0, "magnetic_order": "antiferromagnetic"}, "run_times": {"this_property": ["Our DFT code, r²SCAN+U single point with Bader charges (34 atoms, 90 k-points, spin-polarised): 3.0 min on 16 vCPUs (AMD EPYC)."]}}